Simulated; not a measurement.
{"formula": "Ca2Pt3O8", "space_group": "R-3m", "property": "band gap under pressure", "method": {"name": "r²SCAN, from cells of slightly less and more volume with the shape and atoms relaxed, at 0 K", "program": "dft", "known_error": "In our tests of r²SCAN on nine mostly stiff crystals without moments, the gap's dE/d ln V was on average 1.0 eV from the measured one and its dE/dP 7 meV per GPa, though a soft crystal's error per GPa can be many times that."}, "notes": ["The slopes leave out spin–orbit coupling, which can change them.", "The remaining notes are on the crystal's structure and ground state.", "In our tests on compounds of Rh, Ir, Pd, Pt or Au with oxygen or a halogen, the gap in r²SCAN was typically 30 to 50% narrower than HSE06's, which may itself be too wide."], "caution": "Some of these results are doubtful; see the notes after them.", "values": {"gap_slope_with_pressure_meV_per_GPa": -0.1, "gap_slope_with_log_volume_eV": 0.01, "least_direct_gap_slope_with_log_volume_eV": -0.41, "hydrostatic_bulk_modulus_GPa": 130}, "structure": {"cell": {"a": 6.223, "c": 15.366}, "sites": [["Ca", "6c", 0, 0, 0.3548], ["Pt", "9d", 0.5, 0, 0.5], ["O", "6c", 0, 0, 0.1045], ["O", "18h", 0.149, 0.851, 0.2377]], "relaxed_in": "r²SCAN", "starting_structure": "a measured one from the Crystallography Open Database"}, "ground_state": {"method": "r²SCAN", "program": "dft", "energy_above_hull_meV_per_atom": 0, "band_gap_eV": 1.44, "band_gap_with_spin_orbit_eV": 1.5, "magnetic_order": "none"}, "notes_on_the_results": {"notes": ["With 2% less and more volume (steps of 0.02 in ln V), and the shape and atoms relaxed, the pressure changes by +2.71 and −2.49 GPa, which is a bulk modulus of 130 GPa. Each 1% of volume changes a by 0.23% and c by 0.54%.", "The r²SCAN gap changes by −1 meV when squeezed and by −1 meV when stretched, so dE/d ln V is 0.01 eV and dE/dP is −0.1 meV per GPa. The two sides differ, so that slope is rough.", "The least direct gap changes by +7 meV when squeezed and by −9 meV when stretched, so its dE/d ln V is −0.41 eV and its dE/dP is 3.1 meV per GPa.", "A slope of under 1 eV in the volume is within the method's error, so even its sign is unsure.", "The remaining notes are on the crystal's structure and ground state.", "Learned potentials relaxed some other structures of this formula and put them higher, and DFT didn't calculate them, so one may still be lower."]}, "run_times": {"this_property": ["r²SCAN relaxation in a fixed cell, 5 runs (13 atoms, 6×6×6 k-mesh): from 5 s (1 step) to 9 s (4 steps) on 16 vCPUs (AMD EPYC), summing to 35 s.", "r²SCAN single point with band energies, 3 runs (13 atoms, 4×4×4 k-mesh, bands at 38 k-points): 9 to 10 s each on 4 vCPUs (AMD EPYC), summing to 29 s.", "Together these used 11 vCPU-minutes."]}}